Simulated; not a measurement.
{"series": "Loss of X from Hf(SiH3)X3 as a radical, in the gas", "what_changes": "the ligand X", "about": "These values are gathered from the members' own records, and the series may have further members that aren't given here. A pair of members is compared in the methods that have both. The methods disagree on it if two put it in opposite orders, each by more than any stated margin, and it's otherwise too close to tell if one is within that margin. Signs are counted likewise. A percentage is null where the mean size is within the margin. Agreement between methods doesn't show that they're right.", "quantities": [{"quantity": "the reaction's enthalpy at 298 K, in kJ/mol", "methods_and_checks": ["Single points, in Gaussian bases, on PBE0-D3(BJ) structures, with shared vibrational and spin–orbit terms. CCSD(T) is in a triple-zeta basis, with MP2's correction to quadruple zeta. A member may never have been made. The check that follows covers only the members that are marked as within it. On 30 measured transition metals' bond enthalpies (nearly all to F, Cl or methyl, and none of them to Zr or Hf), ωB97M-V is off by a mean of 18 kJ/mol (4.8%), and passes the marks that were set beforehand."], "members": [{"member": "Hf(SiH3)Cl3 (X = Cl)", "ωB97M-V": 523.9, "PBE0-D3(BJ)": 520.5, "r²SCAN-D4": 527.3, "ωB97M(2)": 526.9, "CCSD(T)": 523.7}, {"member": "Hf(SiH3)(NMe2)3 (X = NMe2, dimethylamido)", "ωB97M-V": 423.3, "PBE0-D3(BJ)": 404.6, "r²SCAN-D4": 395.2, "ωB97M(2)": 433.8, "CCSD(T)": 431.3}, {"member": "Hf(SiH3)(OMe)3 (X = OMe, methoxo)", "ωB97M-V": 516.6, "PBE0-D3(BJ)": 499.6, "r²SCAN-D4": 497.8, "ωB97M(2)": 525.6, "CCSD(T)": 534.1}], "agreement": {"margin": 4.0, "all methods": {"on_each_member's_sign": {"agree": 3, "disagree": 0}, "on_each_pair's_order": {"agree": 2, "disagree": 1}}, "PBE0-D3(BJ) against ωB97M-V": {"on_each_member's_sign": {"agree": 3, "disagree": 0}, "on_each_pair's_order": {"agree": 3, "disagree": 0}, "mean_difference": -13.0, "mean_absolute_difference_as_percent_of_the_mean_size": 2.7, "mean_absolute_difference_in_changes_between_members_as_percent_of_their_mean_size": 15.2}, "r²SCAN-D4 against ωB97M-V": {"on_each_member's_sign": {"agree": 3, "disagree": 0}, "on_each_pair's_order": {"agree": 3, "disagree": 0}, "mean_difference": -14.5, "mean_absolute_difference_as_percent_of_the_mean_size": 3.4, "mean_absolute_difference_in_changes_between_members_as_percent_of_their_mean_size": 31.3}, "ωB97M(2) against ωB97M-V": {"on_each_member's_sign": {"agree": 3, "disagree": 0}, "on_each_pair's_order": {"agree": 2, "disagree": 0, "too_close_to_tell": 1}, "mean_difference": 7.5, "mean_absolute_difference_as_percent_of_the_mean_size": 1.5, "mean_absolute_difference_in_changes_between_members_as_percent_of_their_mean_size": 7.5}, "CCSD(T) against ωB97M-V": {"on_each_member's_sign": {"agree": 3, "disagree": 0}, "on_each_pair's_order": {"agree": 2, "disagree": 1}, "mean_difference": 8.43, "mean_absolute_difference_as_percent_of_the_mean_size": 1.8, "mean_absolute_difference_in_changes_between_members_as_percent_of_their_mean_size": 17.6}}}, {"quantity": "the length of the bond that breaks, in Å", "methods_and_checks": ["Relaxed in PBE0-D3(BJ), in the DFT code. On 33 measured gas-phase bond lengths, PBE0-D3(BJ) is off by a mean of 0.009 Å (0.5%), and passes the marks that were set beforehand."], "members": [{"member": "Hf(SiH3)Cl3 (X = Cl)", "PBE0-D3(BJ)": 2.3}, {"member": "Hf(SiH3)(NMe2)3 (X = NMe2, dimethylamido)", "PBE0-D3(BJ)": 2.011}, {"member": "Hf(SiH3)(OMe)3 (X = OMe, methoxo)", "PBE0-D3(BJ)": 1.901}]}]}